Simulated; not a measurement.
{"formula": "BaNi4O8", "space_group": "R-3m", "property": "orbital make-up of the electronic states", "method": {"name": "r²SCAN+U (U = 2.4 eV on Ni), with Löwdin's projections of the states", "program": "our DFT code", "known_error": "In our tests on eleven compounds of Cr to Ni, VASP's U, which acts on other orbitals than our DFT code's, gave the d states 1 to 9 points more of the valence edge, in one made the lowest empty state another band's, and moved the d states' centre up by up to 0.4 eV and the anion's p down by up to 0.6 in the five where those were compared, while another choice of orbitals often changes a share by 10 to 60% of itself."}, "notes": ["Our DFT code projects the states on free atoms' orbitals, made orthogonal by Löwdin's method, and our own script averages over energy, so counts and shares are approximate.", "A shell's centre is the mean energy of the middle 80% of its filled states, over all its element's atoms, and its marks are the means around their 10% and 90% points. Its count includes its share of the bonds, so a formally empty shell has one too.", "What a shell has below the lowest energy that is counted, as in the 2s bands of N, O and F, is left out, so its count can be short.", "Energies are from the valence-band top, and states are counted down to −12 eV, or −17 for Ba 5p. A shell may have gaps between its marks, so its centre is a mean and needn't be a level. Weight in a distant band can pull a mark far out, and the centre too.", "The U lowers the filled states of the shell that it acts on and raises the empty ones, so these figures depend on its size.", "The shares of the highest filled and the lowest empty state are means over any states that are degenerate with them. Those within 0.3 eV can differ, since a flatter band nearby can outweigh that state.", "The rest of the states lies in shells that aren't named, such as most elements' outer s, or in no orbital, as between the atoms. Most metals' empty p shells aren't projected on, so their neighbours' counts and shares take in part of that weight.", "The empty d shell of Ba is projected on for the shares, and not for the counts.", "The d shell of Ba is wide enough to take in part of the neighbours' states, so its weight in the filled states can be too high.", "These states are calculated without spin–orbit coupling, which would split Ba 5p.", "The remaining notes are on the crystal's structure and ground state.", "In our tests on oxides of divalent Mn or Ni, the gap in r²SCAN with a U was mostly too narrow, by up to 1.8 eV.", "r²SCAN+U can choose the wrong magnetic order, or give one to a crystal that really has none."], "caution": "The crystal's structure or ground state is in some doubt; see the notes after the results.", "values": {"filled_shells": {"Ba 5p": {"electrons_per_atom": 5.9, "centre_eV": -11.74, "lower_mark_eV": -11.8, "upper_mark_eV": -10.6}, "Ni 3d": {"electrons_per_atom": 8.0, "centre_eV": -4.15, "lower_mark_eV": -6.5, "upper_mark_eV": -1.5}, "O 2p": {"electrons_per_atom": 4.9, "centre_eV": -3.83, "lower_mark_eV": -6.5, "upper_mark_eV": -1.5}}, "shares_within_0.3_eV_of_the_valence_band_top_percent": {"O 2p": 62, "Ni 3d": 33, "Ba 5d": 2, "the rest": 3}, "shares_within_0.3_eV_of_the_conduction_band_bottom_percent": {"Ni 3d": 51, "O 2p": 43, "Ba 5d": 2, "the rest": 4}, "shares_of_the_highest_filled_state_percent": {"O 2p": 63, "Ni 3d": 33, "Ba 5d": 1, "the rest": 3}, "shares_of_the_lowest_empty_state_percent": {"Ni 3d": 53, "O 2p": 40, "Ba 5d": 2, "the rest": 6}}, "structure": {"cell": {"a": 5.674, "c": 19.098}, "sites": [["Ba", "3a", 0, 0, 0], ["Ni", "3b", 0, 0, 0.5], ["Ni", "9d", 0.5, 0, 0.5], ["O", "6c", 0, 0, 0.2167], ["O", "18h", 0.1565, 0.8435, 0.1151]], "relaxed_in": "r²SCAN+U (U = 2.4 eV on Ni)", "starting_structure": "a calculated one from the Materials Project"}, "ground_state": {"method": "r²SCAN+U", "program": "our DFT code", "energy_above_hull_meV_per_atom": 41, "magnetic_order": "antiferromagnetic"}, "notes_on_the_results": {"notes": ["The highest energy at which Ba 5p holds most of the states is −11.39 eV, and the next band begins 3.60 eV above that.", "The remaining notes are on the crystal's structure and ground state.", "The electrons with a U may settle in several states, and this is the lowest that a search found in this cell."]}, "run_times": {"this_property": ["Our DFT code, r²SCAN+U single point with density of states, 2 runs (26 atoms, 108 k-points, 726-point k-mesh for the density of states, spin-polarised): 5.4 to 7.1 min each on 16 vCPUs.", "Of these, the runs added for the analysis of the shells used 86 vCPU-minutes.", "Of these, the runs added for the analysis of the band edges used 1.9 vCPU-hours."]}}